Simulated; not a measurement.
{"material": "amorphous Ni₆₇Ca₁₆P₁₂W₅", "nominal_atomic_percent": {"Ca": 16.0, "Ni": 67.0, "P": 12.0, "W": 5.0}, "how_its_cells_were_made": "The learned potential PET-MAD-S 1.6 cooled 6 melts of about 100 atoms (starting temperature 1800 to 2100 K) at 19 to 23 K/ps, with its pressure corrected to DFT's, to 45% of their starting temperature, and then to 300 K in a few ps. VASP, in r²SCAN at one k-point, without spin, then relaxed each glass's atoms and volume at 0 K. So fast a quench leaves more disorder than a real glass has, and the composition may really crystallise or unmix.", "cell": "Number 4 of 6. One cell's values scatter about the glass's.", "atoms_in_the_cell": {"Ca": 16, "Ni": 67, "P": 12, "W": 5}, "structure": {"method": "A learned potential's quench, relaxed in r²SCAN by VASP.", "cubic_cell_side_angstrom": 11.217, "positions_angstrom": {"Ca": [[4.69, 9.52, 0.1], [6.88, 9.08, 4.88], [10.21, 3.99, 5.7], [8.47, 3.1, 2.74], [5.35, 5.11, 8.83], [9.49, 0.04, 0.94], [10.67, 9.03, 10.0], [8.33, 10.88, 7.37], [3.84, 3.64, 0.59], [1.41, 5.77, 1.12], [6.8, 5.68, 3.96], [0.5, 6.87, 7.33], [6.15, 1.17, 1.01], [10.04, 7.91, 4.76], [9.7, 3.94, 11.05], [7.28, 7.39, 10.51]], "Ni": [[1.63, 9.22, 4.86], [7.75, 1.75, 10.01], [11.19, 9.48, 6.91], [1.74, 4.71, 5.83], [3.75, 10.46, 8.72], [4.82, 7.51, 5.96], [6.16, 5.67, 6.46], [1.4, 4.43, 8.15], [5.6, 3.36, 5.8], [2.38, 7.91, 10.19], [5.66, 0.64, 5.87], [4.19, 5.34, 5.06], [6.61, 2.07, 7.69], [2.34, 2.35, 2.54], [1.14, 0.41, 1.5], [8.53, 7.99, 2.12], [3.93, 1.04, 10.42], [2.77, 5.62, 9.63], [5.95, 0.24, 9.1], [7.18, 0.41, 3.61], [3.16, 6.25, 7.35], [7.98, 5.72, 1.46], [2.34, 6.86, 5.13], [6.82, 3.96, 0.08], [1.27, 2.67, 4.66], [2.14, 10.57, 10.78], [4.21, 0.81, 3.2], [0.45, 5.97, 9.85], [3.89, 10.29, 4.97], [1.22, 3.63, 10.42], [1.22, 7.59, 3.14], [10.21, 4.52, 8.47], [3.63, 3.91, 6.91], [2.77, 9.98, 2.54], [8.26, 5.84, 7.61], [0.12, 2.47, 8.5], [0.35, 1.27, 10.6], [4.34, 6.61, 11.11], [4.4, 7.9, 8.77], [5.18, 9.76, 6.98], [6.82, 7.82, 7.42], [10.9, 1.38, 3.24], [3.17, 3.14, 9.14], [0.21, 9.87, 2.84], [7.7, 3.86, 9.05], [3.25, 7.77, 1.54], [1.83, 2.45, 6.94], [4.27, 5.81, 2.63], [9.07, 10.2, 3.34], [2.41, 4.58, 3.54], [1.62, 9.63, 8.65], [10.13, 6.0, 2.62], [9.19, 8.03, 7.71], [10.84, 10.66, 4.95], [5.57, 2.54, 9.75], [10.91, 1.37, 6.25], [9.08, 2.42, 7.67], [9.86, 6.76, 0.24], [7.74, 2.14, 5.45], [0.1, 3.79, 2.84], [5.24, 9.94, 2.91], [2.05, 0.98, 8.96], [1.27, 8.87, 0.94], [11.11, 0.07, 8.38], [4.44, 3.48, 3.55], [3.55, 1.84, 5.3], [5.88, 7.7, 2.07]], "P": [[5.86, 5.64, 1.12], [10.66, 8.08, 1.82], [5.84, 1.99, 4.13], [0.67, 2.58, 1.13], [7.2, 9.73, 2.05], [6.12, 9.33, 8.85], [9.63, 6.47, 9.24], [9.72, 1.26, 9.5], [7.5, 3.92, 6.83], [3.27, 0.65, 1.23], [0.6, 5.66, 4.08], [9.24, 0.86, 4.57]], "W": [[4.19, 1.5, 7.71], [1.91, 11.21, 6.68], [3.88, 8.06, 3.77], [2.94, 8.72, 6.85], [1.8, 0.38, 4.13]]}}, "density": {"method": "The volume that VASP's r²SCAN gave after the learned potential's quench.", "known_error": "Against 31 measured amorphous metals it was 3% high on average, and its root-mean-square error in a change was 9%.", "g_per_cm3": 6.9}, "resistivity": {"method": "Calculated by the Kubo–Greenwood formula, in r²SCAN without spin, by our plane-wave PAW DFT code, at 500 eV on a shifted 3×3×3 mesh. The formula's delta function is broadened to a half-width of 0.1 eV at 1/e of its height. The conductivity is averaged over the axes. The structure is VASP's relaxed one, with no thermal motion, so the temperature enters only by the Fermi function. Spin–orbit coupling, localisation beyond the cell, and a real sample's impurities, voids and surfaces are left out.", "known_error": "It narrowly missed our bar on 93 measured amorphous metals with under 40% of Mn, Fe and Co. It was about 10% low on average, and the root-mean-square error of the logarithm was 26% (32% among films), against 53% for one constant. By a split made afterwards, the 71 that are based on transition metals give 21% against 28%, with 83% of clearly different pairs in the right order, where our bar is 85%. All ten that measure over 300 µΩ cm came out at 0.4 to 0.7 of that. Only one of the 93 held nitrogen, and none was a boride or phosphide of an early transition metal.", "at_300_k_microohm_cm": 192.0, "at_other_broadenings_microohm_cm": {"0.05 eV": 207.0, "0.2 eV": 178.0, "0.4 eV": 171.0}, "notes_on_the_results": {"cautions": ["Among the checked alloys that were calculated at 100 to 200 µΩ cm, one constant did as well as this method (22%), so a small difference from another such alloy may not be real."]}}, "density_of_states": {"method": "Our sums over the same levels, in r²SCAN without spin, by our plane-wave PAW DFT code, each broadened by exp(−x²/s²) with s = 0.15 eV, and counting both spins.", "known_error": "It wasn't checked against measurements. A measured Sommerfeld coefficient is larger than the bare one, by the electrons' coupling to vibrations and spins.", "at_the_fermi_level_per_ev_and_atom": 0.74}, "run_times": ["r²SCAN ground state and Kubo–Greenwood sums in our DFT code (100 atoms): 313 s on 16 vCPUs (AMD EPYC)."]}